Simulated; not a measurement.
{"subject": "A step of wet etching: the Si–N bond of Si(OSiH₃)(NH₂)₂–NHSiH₃, attacked in water by HF with H₃O⁺, with 3 further water molecules", "context": "The cluster is a free molecule that stands for one site of silicon oxynitride, with no lattice to hold it. The etchant is met in acidified HF. Clusters and etchants are crossed systematically, so this needn't be a workable etch, and one step's rate isn't a film's etch rate.", "cluster_smiles": "N[Si:1](N)(O[SiH3])[NH:2][SiH3]", "etchant_smiles": "[FH:3].[OH3+]", "numbered_atoms": "1 is the centre, 2 leaves it, and 3 or an atom like it attacks. Protons on N, O, S and halogens are free to move, so the names are of the starting forms.", "total_charge": 1, "method": {"search": "A learned potential (OrbMol-v2), with a correction for the solvent that we fitted to DFT, searched at random for the complexes, intermediates and saddles, with protons passing directly or by way of the other molecules. It kept only paths on which the named etchant breaks the named bond, though a water may bind the centre too, and which leave the cluster's other bonds whole. So an attack by another of the molecules, on another bond or on a capping group may be faster. Most of that search ran on a quicker network that we taught to copy the potential, which then refined the lowest. All structures are closed shells, so no path by way of radicals, or of the solid's own electrons and holes, was searched.", "structures_and_vibrations": "B3LYP-D4 in PySCF, in a C-PCM continuum of water with SMD's radii (but at least 2 Å for metals), then converged the lowest candidates, followed each saddle downhill to both its ends by relaxations in short steps, and gave the vibrations, by differences of its forces. Its basis is def2-SVP on H to F, and def2-TZVP on heavier atoms without the main groups' f functions, with diffuse functions on N, chalcogens and halogens. Every structure, vibration and energy here is from DFT or beyond. ", "energies": "Final energies are single points by PySCF, in the def2-TZVPD basis with density fitting, in SMD's continuum of water at 25 °C, with SMD18's radii for Br and I and at least 2 Å for each metal. Elements past Kr have def2's scalar-relativistic core potentials, and there is no other relativity, no spin–orbit coupling and no counterpoise correction. The second continuum is C-PCM, with 1.2 times the van der Waals radii (1.32 Å for H, and at least 2.4 Å for metals) and no surface tensions. The values in a vacuum are on the same structures. There most ions with two or more negative charges don't bind their last electrons, which only the basis holds in. CCSD(T) is a composite estimate of its basis limit in a vacuum, with ωB97M-V's solvation energy added: Hartree–Fock in quadruple zeta, MP2's correlation extrapolated from triple and quadruple zeta (both by PySCF), and Psi4's DLPNO-CCSD(T) less its local MP2 in triple zeta, with its normal cut-offs, but for a tight one on pairs and looser ones on triples. The bases are jun-cc-pV(n+d)Z for H, B to F and Al to Cl, cc-pwCVnZ for the d block, and aug-cc-pwCVnZ less its highest diffuse shell for the heavier p block, with core potentials from Cu on. The d block's outer cores and the heavier p block's d shells are correlated, and other cores are frozen. On 14 small reactions of ours, the local approximation was 0.014 eV (0.6% of their mean size) from canonical CCSD(T) on average, and at most 0.04 eV (3%), and bound every complex a little too weakly.", "charges_and_bond_orders": "Charges, Wiberg's bond orders (both in intrinsic atomic orbitals) and frontier levels are ωB97M-V's in SMD. Atoms are numbered by their lines in that point's own structure, and angles are in degrees.", "free_energies": "A free energy adds to each method's energy the zero-point and thermal terms of a rigid rotor and harmonic oscillator, with Grimme's free-rotor entropy for soft modes, at 1 mol/L. Each state is the lowest arrangement that was found for it, with no symmetry number or entropy of conformers, so values are for one bond. Changes of conformer and of hydrogen bonds, the moves of protons away from an intermediate's centre or within the reactants' and products' complexes, and a metal's uptake of water are all taken to be fast.", "barriers_and_rates": "The barrier is the largest rise in free energy along the path, from the separate reactants, their complex, or any intermediate that is reached before that rise's top. B3LYP-D4, with estimated thermal terms, judges which minima off the path are so reached. But where such a minimum seemed deep enough to raise the barrier, and its way in lay within about 30 kJ/mol of that top, ωB97M-V at 25 °C settles it for all methods. Every method's barrier is along the path that is lowest by ωB97M-V, which needn't be its own lowest. Rates are Eyring's, with no tunnelling or recrossing. The continuum is that of pure water at 25 °C at every temperature, which is a rough stand-in for a hot or concentrated bath, and its own entropy is counted in the energy. Bringing molecules together costs a gas's entropy here, so a barrier from the separate reactants probably grows too fast with temperature, by roughly 15 kJ/mol in 100 K, and these rates give no reliable activation energy."}, "known_errors": "These calculations missed their check against measurements, in every method. On 31 measured rates of molecules in water, ωB97M-V's barriers are 13 kJ/mol (17%) off on average, which is over a hundredfold in rate. It orders 49 of 53 clearly different pairs of molecules' rates rightly, but its differences are about as far off as the measured ones are large. Against 19 etch rates of Si, Ge and their compounds, each taken as one site's barrier, it's 27 kJ/mol (30%) off, and orders only 16 of 21 clear pairs rightly, so it doesn't predict selectivities. Its 22 activation energies are 30 kJ/mol (51%) too low on average. No molecule tested an oxidation, fluoride's attack on Si, or any bond of Si or Ge but Si–O, and nothing tested HfO₂, ZrO₂, a low-k film or any III–V compound but AlN. For Si–N bonds, ωB97M-V's barriers are 38 kJ/mol (40%) too low on average against six etch rates of silicon nitride, and they wrongly make it faster than silica in dilute HF. In our own tests, three new searches in place of the one, with an earlier and less thorough way of following them up, moved 102 barriers by 4 kJ/mol (6%) on average, 13 of them by over 10, and by at most 26. Converging and vibrating the structures again in a triple-zeta basis on every atom moved 21 smaller cases' barriers by 1.2 kJ/mol (1.4%) on average, and by at most 4. The forces leave out the grid's response. Adding it, on a finer grid, moved 34 structures' free energies by 0.3 kJ/mol on average (0.4% of a typical barrier), and by at most 3.", "separate_reactants": {"about": "The zero of every level is the cluster alone at 1 mol/L, and the etchant together with its waters at 1 mol/L, each in the continuum. That leaves out the coming together of HF and H₃O⁺ from a dilute bath, whose free energy is +21 kJ/mol by ωB97M-V at 1 mol/L, from three waters round each.", "cluster": {"centre": "Si2", "centre's_charge": 1.8, "centre's_neighbours": [{"atoms": "Si2–N4", "group": "NH(Si), which leaves", "length_ang": 1.722, "bond_order": 0.75, "charge": -1.2, "hydrogen_bonds_accepted": 0}, {"atoms": "Si2–N1", "group": "NH₂", "length_ang": 1.71, "bond_order": 0.82, "charge": -1.06, "hydrogen_bonds_accepted": 0, "angle_from_the_leaving_atom": 120}, {"atoms": "Si2–N3", "group": "NH₂", "length_ang": 1.702, "bond_order": 0.84, "charge": -1.05, "hydrogen_bonds_accepted": 0, "angle_from_the_leaving_atom": 108}, {"atoms": "Si2–O6", "group": "O(Si)", "length_ang": 1.654, "bond_order": 0.67, "charge": -1.02, "hydrogen_bonds_accepted": 0, "angle_from_the_leaving_atom": 101}], "highest_filled_eV": -9.398, "lowest_empty_eV": 0.854}, "etchant_with_its_waters": {"molecules": "HF + H₃O⁺ + 3 H₂O", "highest_filled_eV": -12.274, "imaginary_modes_counted_as_real_per_cm": ["30i"]}}, "mechanism": "associative: the centre takes a new group, and the bond breaks afterwards", "lowest_path_found": [{"point": "the reactants' complex", "molecules": "Si₃H₁₂N₃O⁺ + HF + 4 H₂O", "free_energy_at_25_C_kJ_per_mol": {"ωB97M-V": -20.1, "PBE0-D3(BJ)": -25.8, "r²SCAN-D4": -20.4, "LC-ωPBE-D3(BJ)": -20.0, "ωB97M-V in C-PCM": -29.7}, "energy_without_thermal_terms_by_ωB97M-V_kJ_per_mol": -94.8, "centre": "Si2", "centre's_charge": 1.84, "centre's_neighbours": [{"atoms": "Si2–N6", "group": "NH(Si), which leaves", "length_ang": 1.684, "bond_order": 0.85, "charge": -1.2, "hydrogen_bonds_accepted": 0}, {"atoms": "Si2–N1", "group": "NH₂", "length_ang": 1.706, "bond_order": 0.83, "charge": -1.01, "hydrogen_bonds_accepted": 1, "angle_from_the_leaving_atom": 113}, {"atoms": "Si2–N3", "group": "NH₃", "length_ang": 1.829, "bond_order": 0.56, "charge": -0.8, "hydrogen_bonds_accepted": 0, "angle_from_the_leaving_atom": 110}, {"atoms": "Si2–O4", "group": "O(Si)", "length_ang": 1.616, "bond_order": 0.76, "charge": -1.0, "hydrogen_bonds_accepted": 0, "angle_from_the_leaving_atom": 108}]}, {"point": "saddle 1", "what": "Between the two ends of its descents, Si2–F8 forms and H24 moves from F8 to O11.", "unstable_mode_per_cm": "142i", "that_mode_mostly_changes": ["Si2–F8", "F8–H24"], "free_energy_at_25_C_kJ_per_mol": {"ωB97M-V": -4.2, "PBE0-D3(BJ)": -4.5, "r²SCAN-D4": -6.8, "LC-ωPBE-D3(BJ)": -2.6, "ωB97M-V in C-PCM": -7.5}, "energy_without_thermal_terms_by_ωB97M-V_kJ_per_mol": -84.8, "centre": "Si2", "centre's_charge": 1.82, "centre's_neighbours": [{"atoms": "Si2–N6", "group": "NH(Si), which leaves", "length_ang": 1.695, "bond_order": 0.83, "charge": -1.19, "hydrogen_bonds_accepted": 0}, {"atoms": "Si2–N1", "group": "NH₂", "length_ang": 1.717, "bond_order": 0.81, "charge": -1.0, "hydrogen_bonds_accepted": 1, "angle_from_the_leaving_atom": 124}, {"atoms": "Si2–N3", "group": "NH₃", "length_ang": 1.839, "bond_order": 0.55, "charge": -0.78, "hydrogen_bonds_accepted": 0, "angle_from_the_leaving_atom": 110}, {"atoms": "Si2–O4", "group": "O(Si)", "length_ang": 1.641, "bond_order": 0.7, "charge": -1.01, "hydrogen_bonds_accepted": 0, "angle_from_the_leaving_atom": 103}, {"atoms": "Si2–F8", "group": "F", "length_ang": 2.418, "bond_order": 0.14, "charge": -0.65, "hydrogen_bonds_accepted": 1, "angle_from_the_leaving_atom": 80}], "other_changing_bonds": [{"atoms": "F8–H24", "length_ang": 1.245, "bond_order": 0.32}, {"atoms": "O11–H24", "length_ang": 1.123, "bond_order": 0.51}]}, {"point": "intermediate 1", "what": "an adduct", "molecules": "Si₃H₁₂N₃OF + H₃O⁺ + 3 H₂O", "free_energy_at_25_C_kJ_per_mol": {"ωB97M-V": -43.3, "PBE0-D3(BJ)": -41.5, "r²SCAN-D4": -46.2, "LC-ωPBE-D3(BJ)": -41.6, "ωB97M-V in C-PCM": -41.3}, "energy_without_thermal_terms_by_ωB97M-V_kJ_per_mol": -132.6, "centre": "Si2", "centre's_charge": 1.79, "centre's_neighbours": [{"atoms": "Si2–N6", "group": "NH(Si), which leaves", "length_ang": 1.724, "bond_order": 0.79, "charge": -1.17, "hydrogen_bonds_accepted": 0}, {"atoms": "Si2–N1", "group": "NH₂", "length_ang": 1.741, "bond_order": 0.78, "charge": -1.0, "hydrogen_bonds_accepted": 1, "angle_from_the_leaving_atom": 128}, {"atoms": "Si2–N3", "group": "NH₃", "length_ang": 1.979, "bond_order": 0.44, "charge": -0.77, "hydrogen_bonds_accepted": 0, "angle_from_the_leaving_atom": 91}, {"atoms": "Si2–O4", "group": "O(Si)", "length_ang": 1.699, "bond_order": 0.61, "charge": -0.99, "hydrogen_bonds_accepted": 1, "angle_from_the_leaving_atom": 116}, {"atoms": "Si2–F8", "group": "F", "length_ang": 1.738, "bond_order": 0.46, "charge": -0.61, "hydrogen_bonds_accepted": 1, "angle_from_the_leaving_atom": 90}]}, {"point": "saddle 2", "what": "Between the two ends of its descents, H28 moves from O10 to O12 and H33 moves from O12 to N1.", "unstable_mode_per_cm": "586i", "that_mode_mostly_changes": ["O12–H28", "O10–H28"], "free_energy_at_25_C_kJ_per_mol": {"ωB97M-V": -54.9, "PBE0-D3(BJ)": -56.6, "r²SCAN-D4": -62.6, "LC-ωPBE-D3(BJ)": -55.9, "ωB97M-V in C-PCM": -52.1}, "energy_without_thermal_terms_by_ωB97M-V_kJ_per_mol": -133.4, "note": "By ωB97M-V, with the thermal terms, it lies under a neighbouring minimum, and so is no barrier from that side.", "centre": "Si2", "centre's_charge": 1.8, "centre's_neighbours": [{"atoms": "Si2–N6", "group": "NH(Si), which leaves", "length_ang": 1.724, "bond_order": 0.79, "charge": -1.18, "hydrogen_bonds_accepted": 0}, {"atoms": "Si2–N1", "group": "NH₂", "length_ang": 1.764, "bond_order": 0.71, "charge": -0.97, "hydrogen_bonds_accepted": 1, "angle_from_the_leaving_atom": 124}, {"atoms": "Si2–N3", "group": "NH₃", "length_ang": 1.964, "bond_order": 0.45, "charge": -0.77, "hydrogen_bonds_accepted": 0, "angle_from_the_leaving_atom": 92}, {"atoms": "Si2–O4", "group": "O(Si)", "length_ang": 1.665, "bond_order": 0.68, "charge": -1.02, "hydrogen_bonds_accepted": 0, "angle_from_the_leaving_atom": 120}, {"atoms": "Si2–F8", "group": "F", "length_ang": 1.756, "bond_order": 0.44, "charge": -0.6, "hydrogen_bonds_accepted": 1, "angle_from_the_leaving_atom": 90}], "other_changing_bonds": [{"atoms": "N1–H33", "length_ang": 1.566, "bond_order": 0.22}, {"atoms": "O10–H28", "length_ang": 1.186, "bond_order": 0.44}, {"atoms": "O12–H28", "length_ang": 1.231, "bond_order": 0.4}, {"atoms": "O12–H33", "length_ang": 1.057, "bond_order": 0.62}]}, {"point": "intermediate 2", "what": "an adduct", "molecules": "Si₃H₁₃N₃OF⁺ + 4 H₂O", "free_energy_at_25_C_kJ_per_mol": {"ωB97M-V": -92.5, "PBE0-D3(BJ)": -87.4, "r²SCAN-D4": -88.6, "LC-ωPBE-D3(BJ)": -91.0, "ωB97M-V in C-PCM": -97.2}, "energy_without_thermal_terms_by_ωB97M-V_kJ_per_mol": -181.5, "centre": "Si2", "centre's_charge": 1.83, "centre's_neighbours": [{"atoms": "Si2–N6", "group": "NH(Si), which leaves", "length_ang": 1.706, "bond_order": 0.83, "charge": -1.17, "hydrogen_bonds_accepted": 0}, {"atoms": "Si2–N1", "group": "NH₃", "length_ang": 1.86, "bond_order": 0.54, "charge": -0.79, "hydrogen_bonds_accepted": 0, "angle_from_the_leaving_atom": 119}, {"atoms": "Si2–N3", "group": "NH₃", "length_ang": 1.938, "bond_order": 0.47, "charge": -0.78, "hydrogen_bonds_accepted": 0, "angle_from_the_leaving_atom": 93}, {"atoms": "Si2–O4", "group": "O(Si)", "length_ang": 1.646, "bond_order": 0.72, "charge": -1.01, "hydrogen_bonds_accepted": 0, "angle_from_the_leaving_atom": 127}, {"atoms": "Si2–F8", "group": "F", "length_ang": 1.729, "bond_order": 0.47, "charge": -0.59, "hydrogen_bonds_accepted": 1, "angle_from_the_leaving_atom": 91}]}, {"point": "saddle 3", "what": "Between the two ends of its descents, Si2–O10 forms.", "unstable_mode_per_cm": "60i", "that_mode_mostly_changes": ["Si2–O10"], "free_energy_at_25_C_kJ_per_mol": {"ωB97M-V": -72.5, "PBE0-D3(BJ)": -63.2, "r²SCAN-D4": -64.9, "LC-ωPBE-D3(BJ)": -69.9, "ωB97M-V in C-PCM": -78.2}, "energy_without_thermal_terms_by_ωB97M-V_kJ_per_mol": -154.5, "centre": "Si2", "centre's_charge": 1.86, "centre's_neighbours": [{"atoms": "Si2–N6", "group": "NH(Si), which leaves", "length_ang": 1.713, "bond_order": 0.76, "charge": -1.21, "hydrogen_bonds_accepted": 0}, {"atoms": "Si2–N1", "group": "NH₃", "length_ang": 1.923, "bond_order": 0.49, "charge": -0.76, "hydrogen_bonds_accepted": 0, "angle_from_the_leaving_atom": 101}, {"atoms": "Si2–N3", "group": "NH₃", "length_ang": 1.927, "bond_order": 0.48, "charge": -0.76, "hydrogen_bonds_accepted": 0, "angle_from_the_leaving_atom": 100}, {"atoms": "Si2–O4", "group": "O(Si)", "length_ang": 1.65, "bond_order": 0.68, "charge": -1.01, "hydrogen_bonds_accepted": 0, "angle_from_the_leaving_atom": 106}, {"atoms": "Si2–F8", "group": "F", "length_ang": 1.667, "bond_order": 0.56, "charge": -0.59, "hydrogen_bonds_accepted": 1, "angle_from_the_leaving_atom": 106}, {"atoms": "Si2–O10", "group": "OH₂", "length_ang": 3.182, "bond_order": 0.04, "charge": -0.78, "hydrogen_bonds_accepted": 1, "angle_from_the_leaving_atom": 178}]}, {"point": "intermediate 3", "what": "an adduct", "molecules": "Si₃H₁₅N₃O₂F⁺ + 3 H₂O", "free_energy_at_25_C_kJ_per_mol": {"ωB97M-V": -91.4, "PBE0-D3(BJ)": -83.8, "r²SCAN-D4": -89.8, "LC-ωPBE-D3(BJ)": -93.6, "ωB97M-V in C-PCM": -95.2}, "energy_without_thermal_terms_by_ωB97M-V_kJ_per_mol": -185.9, "centre": "Si2", "centre's_charge": 1.8, "centre's_neighbours": [{"atoms": "Si2–N6", "group": "NH(Si), which leaves", "length_ang": 1.794, "bond_order": 0.65, "charge": -1.17, "hydrogen_bonds_accepted": 1}, {"atoms": "Si2–N1", "group": "NH₃", "length_ang": 1.943, "bond_order": 0.46, "charge": -0.75, "hydrogen_bonds_accepted": 0, "angle_from_the_leaving_atom": 93}, {"atoms": "Si2–N3", "group": "NH₃", "length_ang": 1.954, "bond_order": 0.46, "charge": -0.75, "hydrogen_bonds_accepted": 0, "angle_from_the_leaving_atom": 93}, {"atoms": "Si2–O4", "group": "O(Si)", "length_ang": 1.701, "bond_order": 0.6, "charge": -1.02, "hydrogen_bonds_accepted": 0, "angle_from_the_leaving_atom": 94}, {"atoms": "Si2–F8", "group": "F", "length_ang": 1.708, "bond_order": 0.5, "charge": -0.63, "hydrogen_bonds_accepted": 0, "angle_from_the_leaving_atom": 172}, {"atoms": "Si2–O10", "group": "OH₂", "length_ang": 1.896, "bond_order": 0.41, "charge": -0.7, "hydrogen_bonds_accepted": 0, "angle_from_the_leaving_atom": 89}]}, {"point": "saddle 4", "what": "Between the two ends of its descents, H26 moves from O10 to O9.", "unstable_mode_per_cm": "371i", "that_mode_mostly_changes": ["O10–H26", "O9–H26"], "free_energy_at_25_C_kJ_per_mol": {"ωB97M-V": -79.1, "PBE0-D3(BJ)": -74.5, "r²SCAN-D4": -83.3, "LC-ωPBE-D3(BJ)": -82.7, "ωB97M-V in C-PCM": -83.8}, "energy_without_thermal_terms_by_ωB97M-V_kJ_per_mol": -161.9, "note": "By ωB97M-V, with the thermal terms, it lies under a neighbouring minimum, and so is no barrier from that side.", "centre": "Si2", "centre's_charge": 1.8, "centre's_neighbours": [{"atoms": "Si2–N6", "group": "NH(Si), which leaves", "length_ang": 1.806, "bond_order": 0.64, "charge": -1.16, "hydrogen_bonds_accepted": 1}, {"atoms": "Si2–N1", "group": "NH₃", "length_ang": 2.001, "bond_order": 0.43, "charge": -0.75, "hydrogen_bonds_accepted": 0, "angle_from_the_leaving_atom": 175}, {"atoms": "Si2–N3", "group": "NH₃", "length_ang": 1.985, "bond_order": 0.43, "charge": -0.75, "hydrogen_bonds_accepted": 0, "angle_from_the_leaving_atom": 91}, {"atoms": "Si2–O4", "group": "O(Si)", "length_ang": 1.711, "bond_order": 0.57, "charge": -1.03, "hydrogen_bonds_accepted": 0, "angle_from_the_leaving_atom": 93}, {"atoms": "Si2–F8", "group": "F", "length_ang": 1.706, "bond_order": 0.5, "charge": -0.64, "hydrogen_bonds_accepted": 0, "angle_from_the_leaving_atom": 92}, {"atoms": "Si2–O10", "group": "OH", "length_ang": 1.806, "bond_order": 0.5, "charge": -0.79, "hydrogen_bonds_accepted": 1, "angle_from_the_leaving_atom": 98}], "other_changing_bonds": [{"atoms": "O9–H26", "length_ang": 1.159, "bond_order": 0.47}, {"atoms": "O10–H26", "length_ang": 1.26, "bond_order": 0.37}]}, {"point": "intermediate 4", "what": "an adduct", "molecules": "Si₃H₁₄N₃O₂F + H₃O⁺ + 2 H₂O", "free_energy_at_25_C_kJ_per_mol": {"ωB97M-V": -76.6, "PBE0-D3(BJ)": -73.0, "r²SCAN-D4": -80.8, "LC-ωPBE-D3(BJ)": -80.3, "ωB97M-V in C-PCM": -77.5}, "energy_without_thermal_terms_by_ωB97M-V_kJ_per_mol": -167.2, "centre": "Si2", "centre's_charge": 1.8, "centre's_neighbours": [{"atoms": "Si2–N6", "group": "NH(Si), which leaves", "length_ang": 1.812, "bond_order": 0.63, "charge": -1.15, "hydrogen_bonds_accepted": 1}, {"atoms": "Si2–N1", "group": "NH₃", "length_ang": 2.011, "bond_order": 0.42, "charge": -0.75, "hydrogen_bonds_accepted": 0, "angle_from_the_leaving_atom": 174}, {"atoms": "Si2–N3", "group": "NH₃", "length_ang": 2.001, "bond_order": 0.42, "charge": -0.75, "hydrogen_bonds_accepted": 0, "angle_from_the_leaving_atom": 90}, {"atoms": "Si2–O4", "group": "O(Si)", "length_ang": 1.712, "bond_order": 0.57, "charge": -1.02, "hydrogen_bonds_accepted": 0, "angle_from_the_leaving_atom": 92}, {"atoms": "Si2–F8", "group": "F", "length_ang": 1.71, "bond_order": 0.5, "charge": -0.65, "hydrogen_bonds_accepted": 0, "angle_from_the_leaving_atom": 92}, {"atoms": "Si2–O10", "group": "OH", "length_ang": 1.776, "bond_order": 0.53, "charge": -0.83, "hydrogen_bonds_accepted": 1, "angle_from_the_leaving_atom": 99}], "imaginary_modes_counted_as_real_per_cm": ["25i"]}, {"point": "saddle 5", "what": "Between the two ends of its descents, H29 moves from O9 to O12 and H31 moves from O12 to N6.", "unstable_mode_per_cm": "689i", "that_mode_mostly_changes": ["O9–H29", "O12–H29"], "free_energy_at_25_C_kJ_per_mol": {"ωB97M-V": -74.2, "PBE0-D3(BJ)": -73.4, "r²SCAN-D4": -83.7, "LC-ωPBE-D3(BJ)": -79.4, "ωB97M-V in C-PCM": -75.0}, "energy_without_thermal_terms_by_ωB97M-V_kJ_per_mol": -159.3, "centre": "Si2", "centre's_charge": 1.8, "centre's_neighbours": [{"atoms": "Si2–N6", "group": "NH(Si), which leaves", "length_ang": 1.842, "bond_order": 0.59, "charge": -1.11, "hydrogen_bonds_accepted": 1}, {"atoms": "Si2–N1", "group": "NH₃", "length_ang": 2.009, "bond_order": 0.42, "charge": -0.75, "hydrogen_bonds_accepted": 0, "angle_from_the_leaving_atom": 173}, {"atoms": "Si2–N3", "group": "NH₃", "length_ang": 2.004, "bond_order": 0.43, "charge": -0.75, "hydrogen_bonds_accepted": 0, "angle_from_the_leaving_atom": 89}, {"atoms": "Si2–O4", "group": "O(Si)", "length_ang": 1.719, "bond_order": 0.57, "charge": -1.03, "hydrogen_bonds_accepted": 0, "angle_from_the_leaving_atom": 93}, {"atoms": "Si2–F8", "group": "F", "length_ang": 1.71, "bond_order": 0.5, "charge": -0.65, "hydrogen_bonds_accepted": 0, "angle_from_the_leaving_atom": 92}, {"atoms": "Si2–O10", "group": "OH", "length_ang": 1.749, "bond_order": 0.58, "charge": -0.88, "hydrogen_bonds_accepted": 1, "angle_from_the_leaving_atom": 99}], "other_changing_bonds": [{"atoms": "N6–H31", "length_ang": 1.548, "bond_order": 0.23}, {"atoms": "O9–H29", "length_ang": 1.236, "bond_order": 0.39}, {"atoms": "O12–H29", "length_ang": 1.183, "bond_order": 0.45}, {"atoms": "O12–H31", "length_ang": 1.069, "bond_order": 0.6}], "other_imaginary_modes_counted_as_real_per_cm": ["34i"]}, {"point": "intermediate 5", "what": "an adduct", "molecules": "Si₃H₁₅N₃O₂F⁺ + 3 H₂O", "free_energy_at_25_C_kJ_per_mol": {"ωB97M-V": -131.9, "PBE0-D3(BJ)": -123.4, "r²SCAN-D4": -126.9, "LC-ωPBE-D3(BJ)": -135.3, "ωB97M-V in C-PCM": -139.5}, "energy_without_thermal_terms_by_ωB97M-V_kJ_per_mol": -229.7, "centre": "Si2", "centre's_charge": 1.81, "centre's_neighbours": [{"atoms": "Si2–N6", "group": "NH₂(Si), which leaves", "length_ang": 1.943, "bond_order": 0.47, "charge": -0.94, "hydrogen_bonds_accepted": 0}, {"atoms": "Si2–N1", "group": "NH₃", "length_ang": 1.943, "bond_order": 0.47, "charge": -0.76, "hydrogen_bonds_accepted": 0, "angle_from_the_leaving_atom": 90}, {"atoms": "Si2–N3", "group": "NH₃", "length_ang": 1.956, "bond_order": 0.45, "charge": -0.75, "hydrogen_bonds_accepted": 0, "angle_from_the_leaving_atom": 90}, {"atoms": "Si2–O4", "group": "O(Si)", "length_ang": 1.719, "bond_order": 0.58, "charge": -1.02, "hydrogen_bonds_accepted": 0, "angle_from_the_leaving_atom": 88}, {"atoms": "Si2–F8", "group": "F", "length_ang": 1.698, "bond_order": 0.51, "charge": -0.63, "hydrogen_bonds_accepted": 0, "angle_from_the_leaving_atom": 179}, {"atoms": "Si2–O10", "group": "OH", "length_ang": 1.733, "bond_order": 0.6, "charge": -0.89, "hydrogen_bonds_accepted": 1, "angle_from_the_leaving_atom": 87}]}, {"point": "saddle 6", "what": "Between the two ends of its descents, Si2–N6 breaks.", "unstable_mode_per_cm": "74i", "that_mode_mostly_changes": ["Si2–N6"], "free_energy_at_25_C_kJ_per_mol": {"ωB97M-V": -111.4, "PBE0-D3(BJ)": -97.5, "r²SCAN-D4": -107.5, "LC-ωPBE-D3(BJ)": -105.1, "ωB97M-V in C-PCM": -116.5}, "energy_without_thermal_terms_by_ωB97M-V_kJ_per_mol": -194.7, "centre": "Si2", "centre's_charge": 1.87, "centre's_neighbours": [{"atoms": "Si2–N6", "group": "NH₂(Si), which leaves", "length_ang": 2.827, "bond_order": 0.1, "charge": -1.0, "hydrogen_bonds_accepted": 0}, {"atoms": "Si2–N1", "group": "NH₃", "length_ang": 1.93, "bond_order": 0.48, "charge": -0.75, "hydrogen_bonds_accepted": 0, "angle_from_the_leaving_atom": 82}, {"atoms": "Si2–N3", "group": "NH₃", "length_ang": 1.906, "bond_order": 0.5, "charge": -0.76, "hydrogen_bonds_accepted": 0, "angle_from_the_leaving_atom": 88}, {"atoms": "Si2–O4", "group": "O(Si)", "length_ang": 1.653, "bond_order": 0.68, "charge": -1.02, "hydrogen_bonds_accepted": 0, "angle_from_the_leaving_atom": 175}, {"atoms": "Si2–F8", "group": "F", "length_ang": 1.659, "bond_order": 0.55, "charge": -0.6, "hydrogen_bonds_accepted": 0, "angle_from_the_leaving_atom": 74}, {"atoms": "Si2–O10", "group": "OH", "length_ang": 1.661, "bond_order": 0.72, "charge": -0.89, "hydrogen_bonds_accepted": 1, "angle_from_the_leaving_atom": 76}], "other_imaginary_modes_counted_as_real_per_cm": ["16i"]}, {"point": "the products' complex", "molecules": "Si₂H₁₀N₂O₂F⁺ + SiH₅N + 3 H₂O", "free_energy_at_25_C_kJ_per_mol": {"ωB97M-V": -132.6, "PBE0-D3(BJ)": -125.2, "r²SCAN-D4": -133.3, "LC-ωPBE-D3(BJ)": -129.9, "ωB97M-V in C-PCM": -137.6}, "energy_without_thermal_terms_by_ωB97M-V_kJ_per_mol": -222.0, "centre": "Si2", "centre's_charge": 1.91, "centre's_neighbours": [{"atoms": "Si2–N6", "group": "NH₂(Si), which leaves", "length_ang": 4.159, "bond_order": 0, "charge": -0.99, "hydrogen_bonds_accepted": 1}, {"atoms": "Si2–N1", "group": "NH₃", "length_ang": 1.931, "bond_order": 0.47, "charge": -0.76, "hydrogen_bonds_accepted": 0}, {"atoms": "Si2–N3", "group": "NH₃", "length_ang": 1.928, "bond_order": 0.48, "charge": -0.77, "hydrogen_bonds_accepted": 0}, {"atoms": "Si2–O4", "group": "O(Si)", "length_ang": 1.63, "bond_order": 0.7, "charge": -1.02, "hydrogen_bonds_accepted": 0}, {"atoms": "Si2–F8", "group": "F", "length_ang": 1.636, "bond_order": 0.59, "charge": -0.6, "hydrogen_bonds_accepted": 0}, {"atoms": "Si2–O10", "group": "OH", "length_ang": 1.639, "bond_order": 0.76, "charge": -0.9, "hydrogen_bonds_accepted": 1}]}], "another_path": {"mechanism": "associative: the centre takes a new group, and the bond breaks afterwards", "points": ["the reactants' complex", "saddle 1", "intermediate 1", "saddle 2", "intermediate 2", "saddle 3", "intermediate 3", {"point": "saddle 7", "what": "Between the two ends of its descents, H25 moves from O10 to O9, H29 moves from O9 to O12 and H31 moves from O12 to N6.", "unstable_mode_per_cm": "306i", "that_mode_mostly_changes": ["O12–H29", "O9–H29"], "free_energy_at_25_C_kJ_per_mol": {"ωB97M-V": -67.0, "PBE0-D3(BJ)": -64.9, "r²SCAN-D4": -74.7, "LC-ωPBE-D3(BJ)": -71.8, "ωB97M-V in C-PCM": -69.2}, "energy_without_thermal_terms_by_ωB97M-V_kJ_per_mol": -154.6, "centre": "Si2", "centre's_charge": 1.8, "centre's_neighbours": [{"atoms": "Si2–N6", "group": "NH(Si), which leaves", "length_ang": 1.818, "bond_order": 0.62, "charge": -1.15, "hydrogen_bonds_accepted": 1}, {"atoms": "Si2–N1", "group": "NH₃", "length_ang": 2.01, "bond_order": 0.42, "charge": -0.75, "hydrogen_bonds_accepted": 0, "angle_from_the_leaving_atom": 174}, {"atoms": "Si2–N3", "group": "NH₃", "length_ang": 2.0, "bond_order": 0.43, "charge": -0.75, "hydrogen_bonds_accepted": 0, "angle_from_the_leaving_atom": 91}, {"atoms": "Si2–O4", "group": "O(Si)", "length_ang": 1.719, "bond_order": 0.57, "charge": -1.03, "hydrogen_bonds_accepted": 0, "angle_from_the_leaving_atom": 92}, {"atoms": "Si2–F8", "group": "F", "length_ang": 1.709, "bond_order": 0.5, "charge": -0.65, "hydrogen_bonds_accepted": 0, "angle_from_the_leaving_atom": 92}, {"atoms": "Si2–O10", "group": "OH", "length_ang": 1.773, "bond_order": 0.54, "charge": -0.84, "hydrogen_bonds_accepted": 1, "angle_from_the_leaving_atom": 99}], "other_changing_bonds": [{"atoms": "N6–H31", "length_ang": 1.745, "bond_order": 0.13}, {"atoms": "O9–H25", "length_ang": 1.058, "bond_order": 0.6}, {"atoms": "O9–H29", "length_ang": 1.125, "bond_order": 0.51}, {"atoms": "O10–H25", "length_ang": 1.439, "bond_order": 0.23}, {"atoms": "O12–H29", "length_ang": 1.313, "bond_order": 0.33}]}, "intermediate 5", "saddle 6", "the products' complex"]}, "ways_into_side_wells": [{"from": "the reactants' complex", "to": "an adduct", "point": "saddle 8", "what": "Between the two ends of its descents, Si2–O12 forms.", "unstable_mode_per_cm": "117i", "that_mode_mostly_changes": ["Si2–O12"], "free_energy_at_25_C_kJ_per_mol": {"ωB97M-V": 1.7, "PBE0-D3(BJ)": 3.9, "r²SCAN-D4": 7.4, "LC-ωPBE-D3(BJ)": 2.2, "ωB97M-V in C-PCM": -6.2}, "energy_without_thermal_terms_by_ωB97M-V_kJ_per_mol": -74.8, "centre": "Si2", "centre's_charge": 1.8, "centre's_neighbours": [{"atoms": "Si2–N6", "group": "NH(Si), which leaves", "length_ang": 1.702, "bond_order": 0.8, "charge": -1.19, "hydrogen_bonds_accepted": 0}, {"atoms": "Si2–N1", "group": "NH₃", "length_ang": 1.895, "bond_order": 0.5, "charge": -0.77, "hydrogen_bonds_accepted": 0, "angle_from_the_leaving_atom": 101}, {"atoms": "Si2–N3", "group": "NH₂", "length_ang": 1.716, "bond_order": 0.82, "charge": -0.99, "hydrogen_bonds_accepted": 1, "angle_from_the_leaving_atom": 122}, {"atoms": "Si2–O4", "group": "O(Si)", "length_ang": 1.612, "bond_order": 0.75, "charge": -1.0, "hydrogen_bonds_accepted": 0, "angle_from_the_leaving_atom": 115}, {"atoms": "Si2–O12", "group": "OH₂", "length_ang": 2.39, "bond_order": 0.18, "charge": -0.76, "hydrogen_bonds_accepted": 0, "angle_from_the_leaving_atom": 86}]}, {"from": "an adduct", "to": "an adduct", "point": "saddle 9", "what": "Between the two ends of its descents, H16 moves from O11 to N3 and H32 moves from F8 to O11.", "unstable_mode_per_cm": "1142i", "that_mode_mostly_changes": ["N3–H16", "O11–H16", "O11–H32", "F8–H32"], "free_energy_at_25_C_kJ_per_mol": {"ωB97M-V": -1.5, "PBE0-D3(BJ)": -11.2, "r²SCAN-D4": -15.2, "LC-ωPBE-D3(BJ)": -11.3, "ωB97M-V in C-PCM": -7.4}, "energy_without_thermal_terms_by_ωB97M-V_kJ_per_mol": -78.4, "centre": "Si2", "centre's_charge": 1.79, "centre's_neighbours": [{"atoms": "Si2–N6", "group": "NH(Si), which leaves", "length_ang": 1.709, "bond_order": 0.83, "charge": -1.17, "hydrogen_bonds_accepted": 0}, {"atoms": "Si2–N1", "group": "NH₃", "length_ang": 1.942, "bond_order": 0.48, "charge": -0.77, "hydrogen_bonds_accepted": 0, "angle_from_the_leaving_atom": 93}, {"atoms": "Si2–N3", "group": "NH₂", "length_ang": 1.792, "bond_order": 0.66, "charge": -0.89, "hydrogen_bonds_accepted": 1, "angle_from_the_leaving_atom": 124}, {"atoms": "Si2–O4", "group": "O(Si)", "length_ang": 1.637, "bond_order": 0.71, "charge": -1.01, "hydrogen_bonds_accepted": 0, "angle_from_the_leaving_atom": 123}, {"atoms": "Si2–O12", "group": "OH₂", "length_ang": 1.909, "bond_order": 0.4, "charge": -0.7, "hydrogen_bonds_accepted": 0, "angle_from_the_leaving_atom": 89}], "other_changing_bonds": [{"atoms": "N3–H16", "length_ang": 1.296, "bond_order": 0.42}, {"atoms": "F8–H32", "length_ang": 1.16, "bond_order": 0.39}, {"atoms": "O11–H16", "length_ang": 1.219, "bond_order": 0.42}, {"atoms": "O11–H32", "length_ang": 1.193, "bond_order": 0.45}]}, {"from": "an adduct", "to": "an adduct", "point": "saddle 10", "what": "Between the two ends of its descents, H32 moves from O12 to F8 and H33 moves from O10 to O12.", "unstable_mode_per_cm": "606i", "that_mode_mostly_changes": ["O10–H33", "O12–H33"], "free_energy_at_25_C_kJ_per_mol": {"ωB97M-V": -34.1, "PBE0-D3(BJ)": -39.4, "r²SCAN-D4": -44.9, "LC-ωPBE-D3(BJ)": -41.7, "ωB97M-V in C-PCM": -34.6}, "energy_without_thermal_terms_by_ωB97M-V_kJ_per_mol": -120.6, "centre": "Si2", "centre's_charge": 1.8, "centre's_neighbours": [{"atoms": "Si2–N6", "group": "NH(Si), which leaves", "length_ang": 1.71, "bond_order": 0.84, "charge": -1.17, "hydrogen_bonds_accepted": 0}, {"atoms": "Si2–N1", "group": "NH₃", "length_ang": 1.986, "bond_order": 0.44, "charge": -0.77, "hydrogen_bonds_accepted": 0, "angle_from_the_leaving_atom": 90}, {"atoms": "Si2–N3", "group": "NH₃", "length_ang": 1.87, "bond_order": 0.55, "charge": -0.78, "hydrogen_bonds_accepted": 0, "angle_from_the_leaving_atom": 121}, {"atoms": "Si2–O4", "group": "O(Si)", "length_ang": 1.639, "bond_order": 0.71, "charge": -1.01, "hydrogen_bonds_accepted": 0, "angle_from_the_leaving_atom": 126}, {"atoms": "Si2–O10", "group": "OH", "length_ang": 1.772, "bond_order": 0.53, "charge": -0.8, "hydrogen_bonds_accepted": 1, "angle_from_the_leaving_atom": 93}], "other_changing_bonds": [{"atoms": "F8–H32", "length_ang": 1.401, "bond_order": 0.22}, {"atoms": "O10–H33", "length_ang": 1.242, "bond_order": 0.39}, {"atoms": "O12–H32", "length_ang": 1.046, "bond_order": 0.62}, {"atoms": "O12–H33", "length_ang": 1.179, "bond_order": 0.45}]}, {"from": "an adduct", "to": "an adduct", "point": "saddle 11", "what": "Between the two ends of its descents, Si2–O10 forms and H20 moves from F8 to N6.", "unstable_mode_per_cm": "77i", "that_mode_mostly_changes": ["Si2–O10"], "free_energy_at_25_C_kJ_per_mol": {"ωB97M-V": -25.2, "PBE0-D3(BJ)": -18.6, "r²SCAN-D4": -23.0, "LC-ωPBE-D3(BJ)": -26.8, "ωB97M-V in C-PCM": -29.3}, "energy_without_thermal_terms_by_ωB97M-V_kJ_per_mol": -115.2, "centre": "Si2", "centre's_charge": 1.78, "centre's_neighbours": [{"atoms": "Si2–N6", "group": "NH(Si), which leaves", "length_ang": 1.802, "bond_order": 0.66, "charge": -1.11, "hydrogen_bonds_accepted": 1}, {"atoms": "Si2–N1", "group": "NH₃", "length_ang": 1.939, "bond_order": 0.47, "charge": -0.75, "hydrogen_bonds_accepted": 0, "angle_from_the_leaving_atom": 90}, {"atoms": "Si2–N3", "group": "NH₃", "length_ang": 1.947, "bond_order": 0.47, "charge": -0.75, "hydrogen_bonds_accepted": 0, "angle_from_the_leaving_atom": 90}, {"atoms": "Si2–O4", "group": "O(Si)", "length_ang": 1.653, "bond_order": 0.67, "charge": -1.02, "hydrogen_bonds_accepted": 0, "angle_from_the_leaving_atom": 101}, {"atoms": "Si2–O10", "group": "OH₂", "length_ang": 2.633, "bond_order": 0.12, "charge": -0.78, "hydrogen_bonds_accepted": 0, "angle_from_the_leaving_atom": 76}, {"atoms": "Si2–O11", "group": "OH", "length_ang": 1.686, "bond_order": 0.7, "charge": -0.86, "hydrogen_bonds_accepted": 1, "angle_from_the_leaving_atom": 151}], "other_changing_bonds": [{"atoms": "N6–H20", "length_ang": 1.506, "bond_order": 0.26}, {"atoms": "F8–H20", "length_ang": 1.021, "bond_order": 0.55}]}, {"from": "intermediate 1", "to": "an adduct", "point": "saddle 12", "what": "Between the two ends of its descents, H30 moves from O11 to N6.", "unstable_mode_per_cm": "813i", "that_mode_mostly_changes": ["N6–H30", "O11–H30"], "free_energy_at_25_C_kJ_per_mol": {"ωB97M-V": -45.1, "PBE0-D3(BJ)": -45.7, "r²SCAN-D4": -50.6, "LC-ωPBE-D3(BJ)": -46.7, "ωB97M-V in C-PCM": -46.3}, "energy_without_thermal_terms_by_ωB97M-V_kJ_per_mol": -121.1, "note": "By ωB97M-V, with the thermal terms, it lies under a neighbouring minimum, and so is no barrier from that side.", "centre": "Si2", "centre's_charge": 1.81, "centre's_neighbours": [{"atoms": "Si2–N6", "group": "NH(Si), which leaves", "length_ang": 1.792, "bond_order": 0.65, "charge": -1.09, "hydrogen_bonds_accepted": 1}, {"atoms": "Si2–N1", "group": "NH₂", "length_ang": 1.73, "bond_order": 0.8, "charge": -1.0, "hydrogen_bonds_accepted": 1, "angle_from_the_leaving_atom": 119}, {"atoms": "Si2–N3", "group": "NH₃", "length_ang": 1.975, "bond_order": 0.44, "charge": -0.77, "hydrogen_bonds_accepted": 0, "angle_from_the_leaving_atom": 90}, {"atoms": "Si2–O4", "group": "O(Si)", "length_ang": 1.656, "bond_order": 0.7, "charge": -1.01, "hydrogen_bonds_accepted": 0, "angle_from_the_leaving_atom": 117}, {"atoms": "Si2–F8", "group": "F", "length_ang": 1.735, "bond_order": 0.46, "charge": -0.6, "hydrogen_bonds_accepted": 1, "angle_from_the_leaving_atom": 89}], "other_changing_bonds": [{"atoms": "N6–H30", "length_ang": 1.363, "bond_order": 0.36}, {"atoms": "O11–H30", "length_ang": 1.172, "bond_order": 0.47}], "other_imaginary_modes_counted_as_real_per_cm": ["28i"]}], "net_reaction": {"about": "That bond's reaction with the neutral reagent, between separate molecules in the continuum with no explicit water, each at 1 mol/L but for water, which is pure. Against eight measured equilibria, ωB97M-V's net reactions are 28 kJ/mol (109%) too favourable for the four in which HF replaces a borate's OH, and 6 (47%) off on average for the rest. Against the NBS tables (Wagman et al., J. Phys. Chem. Ref. Data 11, Suppl. 2, 1982), ωB97M-V in SMD hydrates a lone HF 14 kJ/mol (43%) too weakly, and a water 4 kJ/mol (16%) too strongly, which by itself makes the side with HF too high.", "smiles": "F + N[Si](N)(N[SiH3])O[SiH3] >> N[SiH3] + N[Si](N)(F)O[SiH3]", "free_energy_at_25_C_kJ_per_mol": {"ωB97M-V": -80.5, "PBE0-D3(BJ)": -75.7, "r²SCAN-D4": -84.8, "LC-ωPBE-D3(BJ)": -74.9, "CCSD(T)": -79.5, "ωB97M-V in C-PCM": -81.0}, "energy_without_thermal_terms_by_ωB97M-V_kJ_per_mol": -72.7}, "other_saddles_or_held_points": {"about": "These are the structures' own B3LYP-D4 energies, with no thermal terms, above the reactants' complex. None is on the paths above.", "list": [{"between": ["intermediate 5", "an adduct"], "is_a_saddle": true, "energy_kJ_per_mol": -11.5, "changing_bonds_ang": ["Si–F 2.77"]}, {"between": ["an adduct", "an adduct"], "is_a_saddle": true, "energy_kJ_per_mol": -6.4, "changing_bonds_ang": ["N–H 1.28", "F–H 1.30", "O–H 1.23", "O–H 1.09"]}, {"between": ["the products' complex", "an adduct"], "is_a_saddle": true, "energy_kJ_per_mol": -2.5, "changing_bonds_ang": ["Si–N 3.37"]}, {"between": ["the reactants' complex", "intermediate 2"], "is_a_saddle": true, "energy_kJ_per_mol": 22.7, "changing_bonds_ang": ["Si–F 2.65"]}]}, "starts_in_the_search": 9411, "series": ["Si–NHSiH₃, with NH₂ or OSiH₃ on the centre, in which what changes is the number of OSiH₃ groups on the centre", "Si(OSiH₃)(NH₂)₂–NHSiH₃ with each etchant"], "structures_ang": {"the separate cluster": ["N -0.035 -0.396 -2.389", "Si -0.227 -0.539 -0.695", "N -1.629 -1.474 -0.460", "N 1.040 -1.217 0.255", "Si 2.023 -0.392 1.412", "O -0.251 1.017 -0.133", "Si -1.161 2.187 0.565", "H -0.049 -1.234 -2.967", "H 0.623 0.284 -2.763", "H -2.465 -1.341 -1.025", "H -1.845 -1.887 0.443", "H 1.264 -2.199 0.098", "H 1.221 0.198 2.516", "H 2.969 -1.380 1.990", "H 2.813 0.718 0.814", "H -0.248 3.176 1.188", "H -2.047 1.609 1.606", "H -1.997 2.869 -0.455"], "the reactants' complex": ["N -1.682 0.398 0.497", "Si -0.236 1.081 -0.098", "N 0.124 0.066 -1.576", "O -0.293 2.590 -0.673", "Si -1.049 4.012 -1.036", "N 1.041 0.982 0.996", "Si 2.210 2.203 1.410", "F -1.983 -1.633 -2.478", "O -0.942 -3.269 -1.071", "O -1.340 -2.272 1.416", "O 1.581 -2.245 -0.836", "O 1.346 -1.907 1.845", "H -2.457 0.275 -0.159", "H -2.045 0.801 1.363", "H 0.624 0.605 -2.294", "H 0.733 -0.757 -1.342", "H -1.044 4.187 -2.506", "H -0.302 5.113 -0.389", "H -2.442 3.973 -0.532", "H 1.199 0.062 1.427", "H 3.091 1.625 2.452", "H 1.547 3.421 1.936", "H 3.032 2.606 0.241", "H -0.720 -0.337 -2.028", "H -1.197 -3.032 -0.142", "H -1.551 -2.366 -1.872", "H 0.023 -3.051 -1.101", "H -1.516 -1.335 1.140", "H -2.039 -2.507 2.045", "H 2.446 -2.513 -1.181", "H 1.668 -2.185 0.149", "H 0.389 -2.144 1.875", "H 1.780 -2.447 2.523"], "saddle 1": ["N -0.499 -1.292 1.137", "Si -0.447 -0.969 -0.549", "N 0.373 0.631 -0.936", "O -1.986 -0.551 -0.935", "Si -3.430 0.163 -0.629", "N -0.065 -2.121 -1.731", "Si -1.106 -2.682 -3.002", "F 1.884 -1.344 -0.028", "O 3.002 2.448 0.381", "O 0.340 2.714 1.006", "O 2.762 0.139 1.595", "O 0.473 0.699 2.817", "H -1.416 -1.583 1.478", "H 0.211 -1.935 1.486", "H 0.008 1.006 -1.821", "H 0.238 1.383 -0.222", "H -3.929 -0.252 0.706", "H -3.277 1.639 -0.659", "H -4.388 -0.261 -1.675", "H 0.871 -2.523 -1.687", "H -2.339 -3.321 -2.477", "H -0.338 -3.683 -3.780", "H -1.522 -1.581 -3.908", "H 2.369 -0.580 0.826", "H 3.600 3.079 0.811", "H 2.090 2.763 0.586", "H 1.385 0.514 -1.051", "H -0.308 3.429 1.091", "H 0.268 2.164 1.821", "H 1.987 0.340 2.198", "H 2.951 1.015 1.123", "H -0.010 0.009 2.279", "H 0.247 0.542 3.747"], "intermediate 1": ["N -1.709 -0.050 0.655", "Si -0.080 0.563 0.709", "N 0.447 -0.982 1.827", "O 0.981 -0.035 -0.476", "Si 2.374 0.612 -1.104", "N 0.598 1.664 1.850", "Si 0.614 3.393 1.749", "F -0.544 1.889 -0.315", "O -2.078 -1.168 -1.897", "O -0.234 -3.702 0.575", "O -1.177 1.206 -2.928", "O 0.097 -2.290 -1.587", "H -2.011 -0.724 1.356", "H -2.435 0.657 0.539", "H 0.018 -0.971 2.758", "H 0.201 -1.889 1.403", "H 3.409 0.711 -0.048", "H 2.826 -0.314 -2.167", "H 2.126 1.956 -1.674", "H 1.026 1.288 2.694", "H 1.286 3.886 2.979", "H 1.373 3.900 0.577", "H -0.746 3.988 1.698", "H 1.460 -1.005 1.974", "H -2.070 -0.819 -0.959", "H -0.029 -2.922 -0.805", "H -1.853 -0.359 -2.424", "H 0.351 -4.465 0.709", "H -1.135 -4.043 0.698", "H -1.807 1.834 -3.313", "H -0.960 1.570 -2.044", "H 0.562 -1.493 -1.197", "H -0.881 -1.884 -1.814"], "saddle 2": ["N -0.222 -1.046 -1.307", "Si -0.804 -0.663 0.314", "N -2.512 -0.079 -0.461", "O -0.576 0.915 0.792", "Si 0.338 1.719 1.894", "N -1.597 -1.785 1.355", "Si -0.858 -2.862 2.491", "F 0.745 -1.145 0.983", "O -1.873 2.206 -2.240", "O 2.838 1.567 -1.300", "O 3.215 -0.631 0.016", "O 0.762 1.101 -2.445", "H -0.923 -1.359 -1.980", "H 0.545 -1.719 -1.325", "H -3.142 0.271 0.266", "H -2.366 0.708 -1.119", "H -0.230 3.082 2.031", "H 1.748 1.834 1.451", "H 0.301 1.042 3.214", "H -2.613 -1.846 1.314", "H 0.072 -3.832 1.858", "H -0.112 -2.160 3.567", "H -1.959 -3.632 3.127", "H -3.024 -0.811 -0.964", "H -0.922 1.993 -2.328", "H 2.347 -0.849 0.422", "H -1.897 3.022 -1.718", "H 1.818 1.368 -1.871", "H 2.709 2.294 -0.667", "H 3.030 0.732 -0.746", "H 3.837 -0.558 0.757", "H 0.948 0.899 -3.377", "H 0.377 0.221 -2.005"], "intermediate 2": ["N -0.059 -1.090 -1.216", "Si -0.887 -0.589 0.373", "N -2.417 -0.042 -0.683", "O -0.678 0.994 0.772", "Si 0.135 1.893 1.892", "N -1.790 -1.755 1.231", "Si -1.209 -2.863 2.441", "F 0.562 -1.064 1.188", "O -1.496 2.154 -2.302", "O 3.167 1.714 -0.914", "O 3.203 -0.661 0.446", "O 1.062 1.144 -2.486", "H -0.692 -1.523 -1.899", "H 0.696 -1.765 -1.051", "H -3.149 0.337 -0.072", "H -2.169 0.728 -1.339", "H -0.073 1.334 3.249", "H -0.417 3.266 1.829", "H 1.584 1.931 1.590", "H -2.789 -1.824 1.043", "H -0.183 -3.794 1.910", "H -0.638 -2.171 3.623", "H -2.385 -3.656 2.880", "H -2.858 -0.788 -1.231", "H -0.557 1.879 -2.421", "H 2.297 -0.821 0.777", "H -1.846 2.254 -3.200", "H 1.844 1.420 -1.933", "H 2.973 2.423 -0.282", "H 3.213 0.890 -0.366", "H 3.766 -0.677 1.235", "H 1.409 0.992 -3.379", "H 0.383 -0.269 -1.707"], "saddle 3": ["N 0.300 -2.038 -0.666", "Si -0.315 -0.779 0.652", "N -1.066 0.843 1.371", "O 1.154 -0.030 0.594", "Si 2.422 0.846 0.056", "N -0.288 -1.756 2.058", "Si 1.028 -1.919 3.168", "F -1.814 -0.998 -0.044", "O -0.648 3.288 -0.292", "O -0.489 1.058 -1.940", "O -3.114 0.170 -2.272", "O 0.961 -0.787 -3.265", "H -0.362 -2.808 -0.804", "H 1.185 -2.460 -0.364", "H -2.045 0.732 1.651", "H -1.023 1.656 0.733", "H 2.046 2.273 -0.086", "H 2.894 0.332 -1.253", "H 3.515 0.726 1.051", "H -0.490 1.925 -1.484", "H 1.390 -0.622 3.798", "H 2.254 -2.440 2.508", "H 0.611 -2.869 4.228", "H -0.548 1.123 2.211", "H 0.180 3.749 -0.084", "H -1.299 3.989 -0.454", "H 0.485 -1.628 -1.602", "H -1.433 0.857 -2.124", "H -2.989 -0.325 -1.443", "H -3.828 0.798 -2.082", "H 1.912 -0.613 -3.217", "H -1.123 -2.303 2.265", "H 0.536 0.012 -2.870"], "intermediate 3": ["N -1.511 1.364 -0.610", "Si -1.011 -0.301 0.258", "N -0.635 -1.897 1.321", "O -1.698 -1.213 -1.003", "Si -3.139 -1.852 -1.420", "N 0.625 -0.300 -0.475", "Si 0.973 -1.204 -1.916", "F -2.477 -0.180 1.127", "O 1.563 2.345 -1.001", "O -0.325 0.748 1.680", "O 3.414 2.383 0.989", "O 2.076 0.612 2.502", "H -1.043 2.180 -0.207", "H -1.275 1.353 -1.606", "H -0.371 -2.684 0.721", "H -1.450 -2.201 1.864", "H -4.175 -0.798 -1.586", "H -2.974 -2.561 -2.713", "H -3.618 -2.823 -0.402", "H -0.922 0.871 2.436", "H 0.252 -0.648 -3.086", "H 0.688 -2.662 -1.836", "H 2.433 -1.063 -2.168", "H 0.131 -1.770 1.990", "H 1.201 1.426 -0.896", "H 1.881 2.391 -1.915", "H -2.519 1.539 -0.547", "H 4.259 2.045 0.656", "H 2.812 2.405 0.200", "H 2.159 0.858 3.436", "H 0.646 0.699 2.028", "H 1.404 -0.333 0.186", "H 2.627 1.271 1.994"], "saddle 4": ["N -0.894 -1.030 2.498", "Si 0.398 -0.732 0.999", "N 1.117 -2.510 1.507", "O -0.716 -1.477 -0.066", "Si -2.214 -1.426 -0.696", "N 1.654 -0.561 -0.287", "Si 1.529 -1.368 -1.813", "F 1.424 -0.071 2.191", "O -0.532 2.072 -1.296", "O -0.396 0.878 0.800", "O -1.757 4.396 -0.880", "O 2.083 2.039 -1.307", "H -0.449 -0.950 3.417", "H -1.639 -0.329 2.475", "H 0.904 -3.204 0.785", "H 2.138 -2.473 1.587", "H -2.397 -0.268 -1.607", "H -3.242 -1.336 0.377", "H -2.445 -2.672 -1.468", "H -0.064 1.538 1.428", "H 1.307 -2.839 -1.734", "H 2.817 -1.167 -2.535", "H 0.449 -0.793 -2.651", "H 0.781 -2.905 2.391", "H -0.993 2.951 -1.155", "H -0.513 1.481 -0.299", "H -1.359 -1.943 2.471", "H -1.800 4.949 -1.678", "H 0.447 2.250 -1.435", "H -2.683 4.276 -0.614", "H 1.971 1.154 -0.856", "H 2.606 -0.554 0.085", "H 2.470 2.624 -0.637"], "intermediate 4": ["N -1.101 -0.822 2.614", "Si 0.289 -0.296 1.259", "N 1.132 -2.035 1.776", "O -0.622 -1.094 0.048", "Si -2.064 -1.356 -0.647", "N 1.651 0.041 0.112", "Si 1.783 -0.769 -1.412", "F 1.139 0.376 2.581", "O -0.771 2.542 -1.004", "O -0.628 1.212 1.058", "O -1.495 1.372 -3.232", "O 1.797 2.649 -0.911", "H -1.923 -0.218 2.531", "H -1.438 -1.786 2.529", "H 2.150 -1.941 1.817", "H 0.850 -2.420 2.683", "H -2.842 -2.368 0.120", "H -1.855 -1.870 -2.024", "H -2.883 -0.118 -0.722", "H -0.393 1.882 1.717", "H 3.126 -0.451 -1.974", "H 0.772 -0.290 -2.385", "H 1.685 -2.254 -1.354", "H 0.932 -2.759 1.079", "H -0.784 1.901 -0.135", "H -1.069 2.043 -1.831", "H -0.761 -0.712 3.574", "H -2.410 1.046 -3.243", "H 0.226 2.727 -1.096", "H -0.948 0.589 -3.409", "H 1.778 1.756 -0.456", "H 2.552 0.147 0.583", "H 2.125 3.277 -0.249"], "saddle 5": ["N -1.194 -0.915 2.642", "Si 0.176 -0.331 1.295", "N 1.161 -1.965 1.906", "O -0.614 -1.295 0.111", "Si -2.022 -1.348 -0.705", "N 1.579 0.059 0.166", "Si 1.777 -0.821 -1.328", "F 0.944 0.468 2.598", "O -0.751 2.628 -1.121", "O -0.831 1.058 0.956", "O -1.052 1.619 -3.600", "O 1.611 2.539 -0.660", "H -2.052 -0.371 2.527", "H -1.464 -1.900 2.568", "H 2.159 -1.772 2.029", "H 0.844 -2.365 2.794", "H -3.180 -1.430 0.226", "H -2.018 -2.564 -1.558", "H -2.221 -0.166 -1.580", "H -0.719 1.763 1.610", "H 3.088 -0.420 -1.909", "H 0.722 -0.453 -2.301", "H 1.799 -2.300 -1.180", "H 1.088 -2.714 1.211", "H -0.951 1.939 -0.413", "H -0.914 2.216 -2.014", "H -0.882 -0.762 3.605", "H -1.954 1.310 -3.779", "H 0.471 2.683 -0.939", "H -0.509 0.814 -3.638", "H 1.608 1.545 -0.267", "H 2.464 0.110 0.679", "H 1.838 3.141 0.069"], "intermediate 5": ["N -1.565 1.111 -0.751", "Si -0.988 -0.305 0.447", "N -0.390 -1.730 1.647", "O -1.478 -1.495 -0.693", "Si -2.802 -2.394 -1.013", "N 0.754 -0.313 -0.413", "Si 0.968 -1.408 -1.838", "F -2.504 -0.295 1.211", "O 1.035 2.430 -1.257", "O -0.354 0.885 1.534", "O 2.732 3.258 0.704", "O 2.158 1.227 2.441", "H -0.808 1.777 -0.970", "H -1.930 0.766 -1.644", "H -0.085 -2.582 1.166", "H -1.162 -2.011 2.260", "H -3.966 -1.541 -1.374", "H -2.485 -3.275 -2.165", "H -3.181 -3.242 0.147", "H -0.994 1.195 2.190", "H 0.057 -0.984 -2.914", "H 0.814 -2.813 -1.423", "H 2.369 -1.185 -2.273", "H 0.374 -1.438 2.265", "H 0.969 0.661 -0.719", "H 1.442 2.551 -2.127", "H -2.317 1.654 -0.318", "H 3.670 3.239 0.458", "H 1.689 2.784 -0.600", "H 2.617 2.516 1.352", "H 1.230 1.053 2.132", "H 1.488 -0.503 0.281", "H 2.642 0.408 2.257"], "saddle 6": ["N 0.212 0.939 -2.035", "Si 0.175 0.953 -0.105", "N 0.320 0.640 1.769", "O -0.007 2.592 0.010", "Si 0.854 3.983 0.144", "N 0.631 -1.811 -0.484", "Si 2.268 -2.230 -0.889", "F 1.820 0.754 -0.179", "O -0.020 -2.174 2.557", "O -1.345 0.283 -0.062", "O -2.466 -0.693 -2.324", "O -2.523 -1.403 1.760", "H -0.632 1.357 -2.442", "H 0.289 -0.002 -2.432", "H -0.492 1.024 2.264", "H 1.150 1.088 2.171", "H -0.104 5.105 0.263", "H 1.705 4.182 -1.056", "H 1.721 3.941 1.349", "H -2.148 -0.738 1.133", "H 2.475 -3.678 -1.178", "H 2.667 -1.477 -2.103", "H 3.133 -1.867 0.256", "H 0.363 -0.362 2.032", "H 0.079 -2.366 3.501", "H -0.982 -1.994 2.420", "H 1.010 1.472 -2.395", "H -1.761 -0.054 -0.893", "H -3.430 -0.772 -2.247", "H -2.159 -1.601 -2.482", "H -0.089 -2.077 -1.157", "H 0.327 -2.123 0.441", "H -3.045 -0.889 2.394"], "the products' complex": ["N -1.674 -2.358 1.166", "Si 0.036 -1.475 1.332", "N 1.788 -0.718 1.609", "O -0.702 -0.155 1.941", "Si -0.889 1.281 2.710", "N -0.787 1.770 -1.137", "Si -0.745 1.934 -2.875", "F 0.460 -2.665 2.372", "O 2.316 -0.673 -1.652", "O 0.260 -1.676 -0.280", "O -1.859 -1.224 -2.062", "O 1.807 1.569 -0.183", "H -1.594 -3.305 0.781", "H -2.312 -1.845 0.549", "H 2.541 -1.342 1.299", "H 1.971 -0.523 2.599", "H 0.437 1.868 3.022", "H -1.638 1.056 3.969", "H -1.648 2.199 1.832", "H 1.072 -1.346 -0.757", "H 0.153 0.893 -3.425", "H -2.070 1.819 -3.540", "H -0.191 3.279 -3.165", "H 1.905 0.173 1.093", "H 3.181 -1.056 -1.443", "H 2.315 0.218 -1.225", "H -2.148 -2.445 2.070", "H -1.200 0.893 -0.813", "H -1.571 -1.428 -2.964", "H -1.076 -1.410 -1.502", "H 2.236 2.437 -0.182", "H -1.242 2.536 -0.637", "H 0.869 1.717 -0.504"], "saddle 7": ["N -1.171 -1.269 2.351", "Si 0.055 -0.590 0.910", "N 1.262 -2.033 1.590", "O -0.663 -1.719 -0.171", "Si -2.057 -2.006 -0.958", "N 1.305 -0.095 -0.313", "Si 1.596 -1.030 -1.744", "F 0.745 0.398 2.120", "O -1.527 1.890 -1.548", "O -1.179 0.638 0.572", "O 1.373 4.313 0.280", "O 0.854 2.339 -1.519", "H -2.108 -0.875 2.233", "H -1.284 -2.287 2.351", "H 2.244 -1.784 1.448", "H 1.168 -2.243 2.588", "H -3.204 -2.094 -0.014", "H -1.934 -3.302 -1.672", "H -2.366 -0.951 -1.959", "H -1.167 1.361 1.216", "H 0.478 -0.903 -2.710", "H 1.845 -2.480 -1.516", "H 2.817 -0.482 -2.397", "H 1.108 -2.912 1.088", "H -1.463 1.291 -0.678", "H -1.759 1.306 -2.291", "H -0.860 -1.002 3.290", "H 0.702 4.353 0.980", "H -0.444 2.180 -1.638", "H 1.372 5.202 -0.111", "H 1.061 1.480 -1.025", "H 2.170 0.232 0.124", "H 1.032 3.074 -0.876"], "saddle 8": ["N -2.462 0.087 0.281", "Si -0.789 -0.787 0.453", "N -0.410 -0.114 1.986", "O -0.136 -0.137 -0.869", "Si 0.183 0.652 -2.268", "N -1.257 -2.415 0.287", "Si -1.585 -3.289 -1.175", "F -1.627 2.923 0.013", "O 3.240 -0.037 -0.413", "O 2.798 2.573 0.261", "O 0.293 2.525 1.483", "O 1.422 -1.638 0.772", "H -2.363 1.114 0.235", "H -2.944 -0.192 -0.582", "H 0.351 -0.548 2.504", "H 0.120 1.572 1.748", "H 0.941 1.889 -1.980", "H 0.979 -0.236 -3.146", "H -1.095 0.995 -2.938", "H 1.477 -2.482 0.300", "H -2.638 -4.303 -0.926", "H -2.049 -2.305 -2.183", "H -0.389 -3.987 -1.715", "H -1.194 0.067 2.615", "H 4.149 -0.236 -0.144", "H 0.262 3.047 2.301", "H 2.106 -1.055 0.343", "H 2.695 3.087 -0.554", "H 3.101 0.915 -0.170", "H -3.111 -0.123 1.049", "H 1.911 2.597 0.687", "H -0.833 2.827 0.618", "H -1.145 -2.986 1.127"], "saddle 9": ["N -2.365 0.343 0.378", "Si -0.694 -0.633 0.223", "N -0.250 -0.088 1.871", "O -0.178 0.396 -0.941", "Si 0.062 0.716 -2.532", "N -1.475 -2.116 -0.112", "Si -0.859 -3.589 -0.803", "F -1.706 3.091 0.783", "O 2.946 -0.089 -0.623", "O 2.517 2.445 0.130", "O 0.303 2.361 1.755", "O 0.993 -1.515 0.075", "H -2.206 1.359 0.532", "H -2.906 0.272 -0.490", "H 0.542 -0.580 2.291", "H 0.073 1.168 1.855", "H 0.891 1.938 -2.636", "H 0.752 -0.421 -3.187", "H -1.245 0.942 -3.197", "H 1.280 -2.142 0.760", "H -2.032 -4.469 -1.024", "H -0.175 -3.359 -2.099", "H 0.094 -4.281 0.101", "H -1.019 -0.142 2.547", "H 3.785 -0.377 -0.230", "H 0.426 2.735 2.642", "H 1.821 -0.935 -0.193", "H 2.274 2.958 -0.656", "H 2.813 0.857 -0.328", "H -2.985 0.017 1.128", "H 1.716 2.467 0.710", "H -0.702 2.794 1.283", "H -2.491 -2.119 -0.013"], "saddle 10": ["N 0.312 -2.932 0.310", "Si -0.209 -1.039 0.010", "N 1.620 -0.655 -0.045", "O -0.792 -1.025 1.542", "Si -2.100 -0.857 2.521", "N -1.066 -1.498 -1.397", "Si -2.239 -0.570 -2.290", "F 2.264 1.415 1.597", "O 0.839 1.869 -2.138", "O -0.552 0.683 -0.236", "O 3.014 2.558 -0.655", "O -0.021 2.248 1.523", "H 0.876 -3.049 1.159", "H -0.525 -3.509 0.450", "H 1.879 0.109 0.637", "H 2.260 -1.436 0.132", "H -2.121 0.515 3.086", "H -3.344 -1.094 1.749", "H -1.994 -1.842 3.622", "H -1.025 -2.475 -1.686", "H -3.304 -0.021 -1.415", "H -1.633 0.557 -3.039", "H -2.854 -1.508 -3.262", "H 1.880 -0.287 -0.970", "H 0.423 2.650 -2.533", "H 1.632 2.206 -1.643", "H 0.838 -3.366 -0.458", "H -0.104 1.136 -1.014", "H 3.159 3.505 -0.513", "H 2.786 2.188 0.238", "H -0.506 2.093 2.351", "H 0.972 1.951 1.668", "H -0.368 1.482 0.697"], "saddle 11": ["N -1.503 -0.036 -0.576", "Si 0.327 0.321 -0.044", "N 2.109 0.470 0.727", "O 0.516 1.637 -1.026", "Si 0.280 3.257 -1.128", "N 0.909 -1.006 -1.115", "Si 1.430 -0.591 -2.754", "F 2.803 -2.401 -0.192", "O -2.764 0.345 2.652", "O 0.224 -1.813 1.494", "O -0.347 0.861 1.404", "O -2.505 -2.107 1.486", "H -1.607 -0.140 -1.590", "H -1.891 -0.887 -0.145", "H 2.848 0.416 0.019", "H 2.303 -0.272 1.408", "H 0.755 3.703 -2.458", "H 1.043 3.959 -0.066", "H -1.162 3.577 -0.981", "H 2.049 -1.818 -0.557", "H 1.801 -1.866 -3.412", "H 0.366 0.066 -3.551", "H 2.615 0.288 -2.660", "H 2.252 1.362 1.214", "H -2.759 -1.293 1.988", "H -2.970 -2.843 1.910", "H -2.125 0.728 -0.294", "H -1.936 0.621 2.194", "H -3.458 0.916 2.289", "H 0.229 0.997 2.170", "H -0.732 -2.044 1.572", "H 0.245 -1.786 -1.151", "H 0.653 -2.620 1.171"], "saddle 12": ["N -0.844 -1.726 -0.666", "Si 0.526 -0.738 -0.290", "N 0.655 -1.633 1.466", "O 2.092 -1.204 -0.558", "Si 3.128 -1.239 -1.840", "N 0.279 0.835 0.532", "Si 1.326 2.215 0.133", "F 0.431 0.078 -1.818", "O -1.748 1.588 -2.599", "O -3.215 -0.693 0.509", "O -2.079 1.614 0.023", "O -0.428 0.495 3.376", "H -0.904 -2.663 -0.270", "H -1.136 -1.753 -1.642", "H -0.157 -1.490 2.076", "H 0.781 -2.645 1.362", "H 2.530 -1.983 -2.976", "H 4.354 -1.938 -1.388", "H 3.482 0.130 -2.284", "H 0.202 0.749 1.560", "H 0.769 2.929 -1.035", "H 1.326 3.104 1.317", "H 2.706 1.771 -0.162", "H 1.471 -1.301 1.989", "H -0.962 1.011 -2.508", "H -1.066 1.194 3.591", "H -2.391 1.066 -3.104", "H -3.235 -0.936 1.448", "H -2.401 -1.131 0.141", "H -0.987 1.258 0.257", "H -2.644 0.813 0.265", "H 0.240 0.553 4.077", "H -2.102 1.671 -0.981"]}, "run_times": ["search by a learned potential (OrbMol-v2) plus a model of solvation (33 atoms): 961 s on 32 vCPUs (AMD EPYC).", "convergence of saddles, with the descents to their ends, by B3LYP-D4 in C-PCM water, in PySCF, 16 runs (33 atoms): 425 to 1,636 s each on 16 vCPUs (AMD EPYC, Intel Xeon).", "relaxation of the lowest candidates by B3LYP-D4 in C-PCM water, in PySCF, 7 runs (33 atoms): 590 to 852 s each on 16 vCPUs (AMD EPYC, Intel Xeon).", "vibrations by B3LYP-D4 in C-PCM water, in PySCF, 19 runs (33 atoms): 652 to 1,164 s each on 32 vCPUs (AMD EPYC, Intel Xeon).", "def2-TZVPD single points in PySCF, in four functionals in SMD water, and in ωB97M-V also in C-PCM and a vacuum, 21 runs (33 atoms): 668 to 1,015 s each on 8 vCPUs (AMD EPYC, Intel Xeon).", "search by a learned potential (OrbMol-v2) plus a model of solvation, 4 runs (13 to 18 atoms): 86 to 392 s each on 16 vCPUs (AMD EPYC, Intel Xeon).", "relaxation of the lowest candidates by B3LYP-D4 in C-PCM water, in PySCF (18 atoms): 219 s on 8 vCPUs (AMD EPYC).", "vibrations by B3LYP-D4 in C-PCM water, in PySCF (18 atoms): 297 s on 16 vCPUs (AMD EPYC).", "relaxation of the lowest candidates by B3LYP-D4 in C-PCM water, in PySCF, 8 runs (2 to 15 atoms): 12 to 165 s each on 4 vCPUs (AMD EPYC, Intel Xeon).", "vibrations by B3LYP-D4 in C-PCM water, in PySCF, 4 runs (2 to 15 atoms): 7 to 357 s each on 4 vCPUs (AMD EPYC).", "search by a learned potential (OrbMol-v2) plus a model of solvation, 2 runs (2 to 7 atoms): 11 to 22 s each on 4 vCPUs (AMD EPYC).", "def2-TZVPD single points in PySCF, in four functionals in SMD water, and in ωB97M-V also in C-PCM and a vacuum, 5 runs (2 to 18 atoms): 11 to 250 s each on 4 vCPUs (AMD EPYC, Intel Xeon)."]}